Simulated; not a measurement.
{"formula": "Ag2VO2(AsO4)", "space_group": "P-1", "property": "point defect", "of": {"defect": "O vacancy", "site": ["O", "2i", 0.3963, 0.6191, 0.3075]}, "method": {"name": "HSE06 supercell at one k-point, with the atoms held where r²SCAN left them after a search in PBEsol, and corrected for its size", "program": "VASP 6.6.1, with our DFT code for the band gap and the permittivities, and pydefect 0.10.1 for the correction", "known_error": "Seven anion vacancies' levels were 0.5 eV from measured ones on average."}, "notes": ["Only the nearest neighbours are listed, so longer bonds may be left out.", "In such a compound of V, HSE06's gap may be too wide as well as too narrow, and the levels' depths err with it.", "The remaining notes are on the crystal's structure and ground state.", "r²SCAN puts Cu's and Ag's filled d levels too high, so such a compound's gap is typically 0.8 to 1.5 eV too narrow, and can close."], "caution": "Some of these results are doubtful; see the notes after them.", "values": {"host_band_gap_eV": 2.91, "stable_charges": [2, 1, 0], "further_charges_may_be_stable": true, "transition_levels": [{"charges": "+2/+1", "above_valence_band_eV": 0.64, "below_conduction_band_eV": 2.26}, {"charges": "+1/0", "above_valence_band_eV": 1.56, "below_conduction_band_eV": 1.35}]}, "structure": {"cell": {"a": 6.424, "b": 6.376, "c": 7.098, "alpha": 92.69, "beta": 115.85, "gamma": 89.47}, "sites": [["Ag", "2i", 0.1098, 0.3851, 0.2106], ["Ag", "2i", 0.3136, 0.5956, 0.6514], ["V", "2i", 0.1196, 0.08, 0.7296], ["As", "2i", 0.3461, 0.8504, 0.1906], ["O", "2i", 0.0022, 0.7952, 0.4999], ["O", "2i", 0.1653, 0.9966, 0.2579], ["O", "2i", 0.2103, 0.2685, 0.9083], ["O", "2i", 0.2259, 0.8114, 0.926], ["O", "2i", 0.3963, 0.6191, 0.3075], ["O", "2i", 0.4075, 0.0053, 0.7201]], "relaxed_in": "r²SCAN", "starting_structure": "a calculated one from the Materials Project"}, "ground_state": {"method": "r²SCAN", "program": "our DFT code", "energy_above_hull_meV_per_atom": 1, "magnetic_order": "none"}, "notes_on_the_results": {"notes": ["Charges from +2 to 0 were calculated, in a supercell of 100 atoms whose images lie 9.8 Å apart. There, at one mean-value k-point, away from Γ, VASP relaxed about twelve defect structures with PBEsol, and then, with r²SCAN, the best at each charge that the defect held. A relaxation stops, often at its first step in the second functional, once it is predicted to gain under 4 meV more in the first or 8 meV in the second, and that gain is counted. One that runs out of steps may have up to 50 meV left. The size correction (after Kumagai and Oba) uses a static permittivity of 9 to 27 by axis. Of three sites it is on the one that is lowest at a charge of +2, by 0.17 and 0.35 eV in PBEsol. Its other charges were started only there, and on another site its levels may differ. Of the six sites that O has, only three were calculated.", "VASP then ran HSE06 on three of the defect's structures and on the perfect cell, with the atoms held. Those are the states that were stable in r²SCAN or might become so, and the hybrid hasn't tested any other charge. The valence-band top is the perfect cell's highest level, moved by r²SCAN's step from its k-point to the true top, and the gap of 2.9 eV is HSE06's by our DFT code.", "As the Fermi level rises through the gap, the defect's charge goes from +2 to +1, then 0. (+2/+1) lies 0.64 eV above the valence-band top and 2.26 eV below the conduction-band bottom. (+1/0) lies 1.56 eV above the valence-band top and 1.35 eV below the conduction-band bottom. No negative state was found to be stable in the gap.", "Counting from the valence-band top, the study from r²SCAN's energies, in the same gap, has (+2/0) at 1.03 eV.", "At a charge of +2, its nearest As (at first 1.68 Å away) moves about 0.8 Å outwards. At a charge of +1, with one unpaired electron and 75% of the atoms' spin on one V, one Ag atom nearby moves 1.4 Å, and then has 4 O at 2.37 to 2.40 Å. At a charge of 0, its nearest As (at first 1.68 Å away) moves about 0.35 Å inwards.", "At a charge of +1, HSE06 leaves a force of 1.6 eV/Å, net of any in the perfect cell, on an atom, so that state might gain up to some tenths of an eV by relaxing.", "No run was made at a negative charge, since the search stops where PBEsol shows no level of the defect's own for more electrons, so such a state isn't ruled out.", "At +2 the search also started with the cation that has lost its O bonded to another anion nearby. The sites were compared without such starts, which only the reported one had. A lower form that none of the starts leads to isn't ruled out.", "The remaining notes are on the crystal's structure and ground state.", "The crystal's relaxation moved far from the starting structure."]}, "run_times": {"this_property": ["Our DFT code, r²SCAN single point (20 atoms, 36 k-points): 11 s on 4 vCPUs (AMD EPYC).", "Our DFT code, HSE06 single point with band energies (20 atoms, 36 k-points, bands at 8 k-points): 3.4 min on 16 vCPUs (AMD EPYC).", "Our DFT code, r²SCAN single point with band energies (20 atoms, 72 k-points, bands at 4 k-points): 10 s on 16 vCPUs (AMD EPYC).", "Our DFT code, r²SCAN DFPT Γ-point phonons, permittivity and Born charges with their ground state (20 atoms, 72 k-points, further k-points of its own for the field's response): 2.2 min on 16 vCPUs (AMD EPYC).", "Our DFT code, r²SCAN DFPT Γ-point phonons with their ground state (20 atoms, 240 k-points): 4.2 min on 16 vCPUs (AMD EPYC).", "pydefect, finite-size charge corrections, 18 runs: 2 to 7 s each on 4 vCPUs, summing to 59 s.", "Its runs, timed or not, include those on the perfect crystal, and the semilocal search for the defect's structures."]}}